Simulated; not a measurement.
{"formula": "La2PdCu3P4", "space_group": "P-4m2", "property": "optical response and colour of a metal", "method": {"name": "r²SCAN", "program": "dft", "known_error": "In our tests on 21 metals, its reflectance near 633 nm missed the measured one by 4 percentage points in the median, but by 19 to 28 in copper, TiN and AuAl₂, and in an earlier test by 38 in VN."}, "notes": ["The spectrum is that of independent particles, without local fields or spin–orbit coupling. The free electrons' damping isn't calculated, but taken as 0.1 eV. The transitions between bands are smeared by 0.1 eV, and their lifetimes, which would smooth peaks and dips, are left out.", "A reflectance is a flat surface's at normal incidence, and the colour is that of its mirror reflection in daylight. They and ε are means over polarisations. The film is free-standing and has that mean ε, and the sunlight is AM1.5G. The sphere is far smaller than the wavelength, and a value for a range is a mean over photon energy.", "r²SCAN puts the filled d bands of Cu too high, so any transitions from them begin too low, in a true metal by some tenths of an eV. r²SCAN misplaces the f levels of La, so the transitions from or to them are unreliable.", "The lowest plasmon is taken as the first energy at which ε₁ rises through zero with an ε₂ under 2, or under 5 if that zero is sharp. The strongest peak of energy loss can lie far higher. Over 8 eV ε₁ often grazes zero, so the plasmon can be many eV wide, and another zero could have counted. Its energy hasn't been tested against measurement."], "values": {"unscreened_plasma_energy_of_free_electrons_eV": 3.94, "least_unscreened_plasma_energy_over_polarisations_eV": 2.05, "polarisation_of_plasmon_and_onset": "across c", "lowest_plasmon_eV": 15.63, "interband_onset_eV": null, "reflectance_percent": {"450 nm": 50, "550 nm": 49, "633 nm": 47, "650 nm": 47}, "permittivity_at_633_nm": {"ε1": 8.2, "ε2": 18}, "interband_ε2": {"0.5 eV": 47, "0.75 eV": 24, "1 eV": 16, "1.25 eV": 13, "1.5 eV": 12, "2 eV": 18, "3 eV": 14, "5 eV": 8.9}, "colour_CIELAB": {"L*": 75, "a*": -1, "b*": -1, "C*": 2}, "sunlight_absorbed_by_an_opaque_piece_percent": 49, "daylight_through_a_10_nm_film_percent": 24, "width_of_hyperbolic_range_eV": 0.0, "absorption_of_a_small_sphere_in_water_um2_per_um3": {"400 to 700 nm": 13, "700 to 1350 nm": 6.9}, "mean_interband_ε2_from_800_to_2500_nm": 20}, "structure": {"cell": {"a": 4.237, "c": 9.491}, "sites": [["La", "2g", 0, 0.5, 0.2533], ["Pd", "1a", 0, 0, 0], ["Cu", "1b", 0.5, 0.5, 0], ["Cu", "2g", 0, 0.5, 0.615], ["P", "1c", 0.5, 0.5, 0.5], ["P", "1d", 0, 0, 0.5], ["P", "2g", 0, 0.5, 0.862]], "relaxed_in": "r²SCAN", "starting_structure": "a calculated one from the Alexandria database"}, "ground_state": {"method": "r²SCAN", "program": "dft", "energy_above_hull_meV_per_atom": 31, "magnetic_order": "none"}, "notes_on_the_results": {"notes": ["The free electrons' plasma energy is 3.94 eV (4.6 across c and 2.1 along c). The plasmon is given for light polarised across c, where the crystal conducts best. That polarisation's ε₁ first rises through zero at 1.40 eV, but with an ε₂ of 13 that is too damped to count as a plasmon. The lowest zero that is sharp, or has little loss, is the plasmon at 15.63 eV.", "Up to 8 eV, the mean ε₂ of the transitions between bands has local peaks of 19 at 2.4 eV and 8.3 at 6.4 eV. For light polarised across c, the ε₂ of the transitions between bands is already over 1 at 0.3 eV, the lowest energy that is looked at, so no onset is given. A clear window, in which it stays under 1 just above the plasmon, is looked for only where the plasmon lies under 5 eV.", "At 633 nm, depending on the polarisation, it reflects 46% across c and 49% along c, a contrast of 3 points.", "Between 0.5 and 5 eV, a small sphere of it in water absorbs with its most prominent peak at 1.40 eV, where its cross-section for each volume is 8.7 μm² per μm³ and ε is −0.15 + 13i for the polarisation that absorbs most. By 5 eV that cross-section has risen further, to 51. The sphere's plasmon needs ε₁ near −3.5 and a small ε₂.", "From 2.69 eV to 4.15 eV, ε₁ is negative for one polarisation and positive for another, and that is the widest of several such stretches. But to count as hyperbolic it has to be larger in size than ε₂ in both, and no such range is 0.05 eV wide. Within that stretch it comes nearest at 3.16 eV, where ε is −2.1 + 13i across c and 2.1 + 13i along c."]}, "run_times": {"this_property": ["r²SCAN single point with independent-particle optics (10 atoms, 384 k-points, 192-point k-mesh for the optics, 140 bands, k·p interpolation between the k-points): 1.8 min on 4 vCPUs (AMD EPYC)."]}}